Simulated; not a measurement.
{"formula": "K2HgPt(CN)6·2H2O", "space_group": "P2_1/c", "property": "relaxed structure and formation energy", "method": {"name": "r²SCAN+rVV10", "program": "dft", "known_error": "On molecular and organic crystals with hydrogen in our tests, none with a Hubbard U, it put 14 formation energies 0.1 eV per atom below their measured enthalpies, and made volumes 5% too small, on average. Its competing phases and elements may have used any of our builds. Put on one zero, their energies agreed within 0.13 meV per atom in nine of ten, but about one magnetic run in fifty ended in another state."}, "notes": ["DFT took every step of the relaxation. No distortion of lower symmetry was looked for, except any that an order of spins or orbitals brings, so the crystal may be unstable against one.", "The values with spin–orbit coupling rest on a further run, with no atom moved. All the others leave it out.", "The hull is built from a list of measured and predicted phases of these elements, in the same method. Most of those were relaxed by a learned potential and then loosely by DFT, which in a few left the potential's cell as it was.", "In our tests the cohesive energies of 22 transition metals missed by 0.4 eV per atom on average, and a compound carries its elements' errors in proportion.", "A label such as C1 counts that element's sites, in the structure's order.", "In our tests on compounds of Rh, Ir, Pd, Pt or Au with oxygen or a halogen, the gap in r²SCAN+rVV10 was typically 30 to 50% narrower than HSE06's, which may itself be too wide.", "With spin–orbit coupling a gap in r²SCAN+rVV10 is usually too narrow, so it needn't be nearer the real one than the gap without."], "structure": {"cell": {"a": 9.928, "b": 6.704, "c": 11.064, "beta": 112.95}, "sites": [["K", "4e", 0.4387, 0.2373, 0.3645], ["Hg", "2a", 0, 0, 0], ["Pt", "2c", 0, 0, 0.5], ["C", "4e", 0.0608, 0.0487, 0.3521], ["C", "4e", 0.2076, 0.5321, 0.118], ["C", "4e", 0.213, 0.029, 0.0252], ["O", "4e", 0.3809, 0.6522, 0.8858], ["N", "4e", 0.1025, 0.0788, 0.269], ["N", "4e", 0.3296, 0.5543, 0.1869], ["N", "4e", 0.3349, 0.0508, 0.0434], ["H", "4e", 0.2776, 0.6218, 0.8553], ["H", "4e", 0.3843, 0.7614, 0.8292]], "relaxed_in": "r²SCAN+rVV10", "before_relaxation": {"source": "a measured one from the Crystallography Open Database", "space_group": "P2_1/c", "cell": {"a": 9.988, "b": 6.921, "c": 11.214, "beta": 113.01}, "sites": [["K", "4e", 0.4318, 0.23, 0.3608], ["Hg", "2a", 0, 0, 0], ["Pt", "2c", 0, 0, 0.5], ["C", "4e", 0.0579, 0.0459, 0.3526], ["C", "4e", 0.2073, 0.5281, 0.1164], ["C", "4e", 0.211, 0.0242, 0.0254], ["O", "4e", 0.3823, 0.6555, 0.8856], ["N", "4e", 0.096, 0.0706, 0.2685], ["N", "4e", 0.3278, 0.5455, 0.1832], ["N", "4e", 0.3293, 0.0452, 0.0426], ["H", "4e", 0.291, 0.648, 0.867], ["H", "4e", 0.472, 0.628, 0.917]]}}, "values": {"formation_energy_eV_per_atom": -0.29, "energy_above_hull_meV_per_atom": 251, "cohesive_energy_eV_per_atom": 4.78, "band_gap_eV": 2.94, "gap_is_direct": true, "least_direct_gap_eV": 2.94, "density_g_per_cm3": 3.26, "volume_Å3_per_atom": 15.41, "magnetic_order": "none", "formation_energy_with_spin_orbit_eV_per_atom": -0.29, "band_gap_with_spin_orbit_eV": 2.67, "least_direct_gap_with_spin_orbit_eV": 2.67, "dimensions_of_bonding": 3, "is_polar": false, "nearest_neighbours_Å": {"O–H": 0.97, "C–N": 1.16, "Pt–C": 1.97, "Hg–C": 2.03, "K–O": 2.7}, "neighbours": {"K": "2 O at 2.70 Å and 6 N at 2.81 to 3.52 Å", "Hg": "2 C at 2.03 Å (180° apart) and 2 N at 2.80 Å [HgC₂N₂, flat, with angles of 85, 95 and 180°; 2 more N at 3.19 Å]", "Pt": "4 C (2 at 1.97 and 2 at 1.98 Å) [PtC₄ square]", "C1 and C2": "1 N at 1.16 Å and 1 Pt at 1.97 to 1.98 Å (N–C–Pt 177 to 179°)", "C3": "1 N at 1.16 Å and 1 Hg at 2.03 Å (N–C–Hg 177°)", "O": "2 H at 0.97 Å (103° apart) and 2 K at 2.70 Å (K–O–K 102°)", "N1": "1 C at 1.16 Å, 1 Hg at 2.80 Å (C–N–Hg 136°) and 1 K at 3.26 Å", "N2": "1 C at 1.16 Å and 2 K at 2.81 and 2.85 Å", "N3": "1 C at 1.16 Å and 3 K (1 at 2.93, 1 at 2.95 and 1 at 3.52 Å)", "H1": "1 O at 0.97 Å, facing 1 N at 2.11 Å (O–H···N 150°)", "H2": "1 O at 0.97 Å, facing 1 N at 1.91 Å (O–H···N 162°)"}, "shortest_distances_of_other_pairs_Å": {"Hg–Pt": 3.35, "K–C": 3.43}, "lowest_mixture_of_other_formulas": [{"formula": "C3H6N6", "space_group": "P2_1/c", "share_of_atoms": 0.455, "formation_energy_eV_per_atom": -0.23}, {"formula": "KCON", "space_group": "R-3c", "share_of_atoms": 0.364, "formation_energy_eV_per_atom": -1.178, "structure_is_from": "our own calculations"}, {"formula": "C", "share_of_atoms": 0.091}, {"formula": "PtHg4", "space_group": "Im-3m", "share_of_atoms": 0.057, "formation_energy_eV_per_atom": -0.135, "structure_is_from": "the Materials Project"}, {"formula": "Pt", "share_of_atoms": 0.034}], "energy_above_that_mixture_meV_per_atom": 251}, "measured": ["The calculation began from the structure of COD 4343864 (Jószai et al., Inorganic Chemistry 44, 9643, 2005).", "Measured: volume 16.22 Å³/atom (diffraction)."], "notes_on_the_results": {"notes": ["Started from a learned potential's guess instead, DFT ends with 32 of the 44 atoms over 0.15 Å from the places that are given, by up to 1.69 Å for H, in a cell that is strained by up to 2%. That is 392 meV higher for all 44 atoms together.", "The formation energy is relative to bcc K, solid Hg, fcc Pt, graphite, O₂ molecules, N₂ molecules and H₂ molecules.", "No moments survive from a start with parallel spins.", "The band gap is direct, at Γ. The conduction bands are as low at the zone-boundary point k = (0.5, 0, 0), to within 0.01 eV. Here k is in the reciprocal axes of the conventional cell."]}, "run_times": {"relaxation_and_ground_state": ["The learned potential PET-MAD, first guess at the structure, which DFT may not use (44 atoms): 44 s on 4 vCPUs (AMD EPYC).", "r²SCAN+rVV10 single point, 5 runs (44 atoms): from 7 s (12 k-points) to 19 s (60 k-points) on 16 vCPUs (AMD EPYC), summing to 74 s.", "r²SCAN+rVV10 relaxation, 3 runs (44 atoms): from 12 s (18 k-points, 2 steps) to 36 s (12 k-points, 14 steps) on 16 vCPUs (AMD EPYC), summing to 74 s.", "r²SCAN+rVV10 single point with band energies, 3 runs (44 atoms, 18 k-points): from 15 s (bands at 25 k-points) to 28 s (bands at 59 k-points) on 16 vCPUs (AMD EPYC), summing to 59 s.", "r²SCAN+rVV10+SOC single point with band energies, 2 runs (44 atoms, 12 k-points): 34 s (bands at 12 k-points) and 2.1 min (with a search for the band edges over many further k-points) on 16 vCPUs (AMD EPYC).", "Together these used 1.7 vCPU-hours."]}}